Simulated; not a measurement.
{"formula": "BaSr4S5", "space_group": "Immm", "property": "Seebeck coefficient against doping and temperature", "of": {"carriers": "electrons"}, "method": {"name": "Boltzmann equation at a constant relaxation time, on r²SCAN's bands with spin–orbit coupling and without rVV10", "program": "The DFT code and BoltzTraP2 26.3.1", "known_error": "In our only tests with gaps over 1 eV in r²SCAN, on three oxides and TiCoSb, whose gaps reach 2.2 eV, it fell short of all 14 measured coefficients, typically by a third. Our checks add no k-points between the lines that a note describes, so a value can occasionally be off by several times what they show, above all where many bands cross near an edge, as in a supercell."}, "notes": ["Each mass is that of one parabolic band with as many electrons and the same conductivity or Seebeck coefficient.", "The values without an axis are for grains of all orientations side by side.", "While one sign of carrier conducts, the coefficient depends on how the relaxation time changes with energy, and not on its length. The second set of values has scattering in proportion to the density of states, which in doped crystals missed measurements by more, nearly always falling short, and sometimes had the wrong sign.", "The highest power factor is sought among the dopings of 10¹⁷ to 10²¹ per cm³ that give the coefficient the carriers' own sign, and leave the Fermi level within 0.5 eV of the gap.", "Doping only moves the Fermi level in the static crystal's bands, which is crude at 10²¹ per cm³. Phonon drag and polarons are left out, and whether the crystal can be so doped or so heated isn't calculated.", "The remaining notes are on the crystal's structure and ground state.", "The gap in r²SCAN+rVV10 is typically 20 to 30% too narrow, by our tests."], "structure": {"cell": {"a": 4.301, "b": 6.108, "c": 21.57}, "sites": [["Ba", "2a", 0, 0, 0], ["Sr", "4i", 0, 0, 0.2023], ["Sr", "4i", 0, 0, 0.3983], ["S", "2d", 0.5, 0, 0.5], ["S", "4j", 0.5, 0, 0.106], ["S", "4j", 0.5, 0, 0.3007]], "relaxed_in": "r²SCAN+rVV10", "starting_structure": "a calculated one from the Alexandria database"}, "values": {"net_doping_per_cm3": [1e+18, 1e+19, 1e+20, 1e+21], "seebeck_coefficient_microvolt_per_K": {"300 K": [-500, -304, -125, -33], "600 K": [-587, -389, -200, -64], "900 K": [-640, -442, -249, -90]}, "seebeck_coefficient_with_scattering_by_density_of_states_microvolt_per_K": {"300 K": [-459, -265, -100, -18], "600 K": [-546, -349, -162, -38], "900 K": [-595, -398, -205, -58]}, "seebeck_coefficient_by_axis_microvolt_per_K": {"a": {"300 K": [-505, -309, -129, -32], "600 K": [-589, -391, -200, -63], "900 K": [-640, -442, -248, -91]}, "b": {"300 K": [-503, -307, -127, -33], "600 K": [-588, -390, -199, -64], "900 K": [-640, -442, -249, -92]}, "c": {"300 K": [-490, -294, -116, -35], "600 K": [-583, -386, -200, -65], "900 K": [-642, -444, -252, -88]}}, "conductivity_over_relaxation_time_1e18_per_ohm_m_s": {"300 K": [0.062, 0.61, 5.9, 55], "600 K": [0.059, 0.59, 5.8, 55], "900 K": [0.057, 0.57, 5.7, 54]}, "conductivity_over_relaxation_time_by_axis_1e18_per_ohm_m_s": {"a": {"300 K": [0.065, 0.65, 6.5, 58], "600 K": [0.064, 0.64, 6.4, 58], "900 K": [0.063, 0.63, 6.2, 57]}, "b": {"300 K": [0.067, 0.67, 6.6, 60], "600 K": [0.065, 0.65, 6.4, 60], "900 K": [0.064, 0.64, 6.3, 59]}, "c": {"300 K": [0.053, 0.52, 4.7, 48], "600 K": [0.047, 0.47, 4.6, 47], "900 K": [0.046, 0.46, 4.5, 45]}}, "fermi_level_above_the_conduction_band_bottom_eV": {"300 K": [-0.09, -0.02, 0.06, 0.33], "600 K": [-0.23, -0.1, 0.03, 0.33], "900 K": [-0.39, -0.21, -0.01, 0.31]}, "conductivity_mass_in_electron_masses": {"300 K": [0.46, 0.46, 0.48, 0.51], "600 K": [0.48, 0.48, 0.49, 0.51], "900 K": [0.49, 0.49, 0.5, 0.52]}, "seebeck_mass_in_electron_masses": {"300 K": [1.1, 1.1, 1.0, 1.1], "600 K": [1.0, 1.0, 1.0, 1.1], "900 K": [1.0, 1.0, 1.0, 1.1]}, "highest_power_factor_over_relaxation_time_1e10_W_per_m_K2_s": {"300 K": 9.4, "600 K": 26, "900 K": 48}, "doping_at_that_power_factor_per_cm3": {"300 K": 7e+19, "600 K": 3e+20, "900 K": 5e+20}, "seebeck_coefficient_at_that_power_factor_microvolt_per_K": {"300 K": -149, "600 K": -125, "900 K": -131}, "gap_of_these_bands_eV": 2.74}, "ground_state": {"method": "r²SCAN+rVV10", "program": "dft", "energy_above_hull_meV_per_atom": 14, "magnetic_order": "none"}, "notes_on_the_results": {"notes": ["The bands have a gap of 2.74 eV, against a gap of 2.78 eV without spin–orbit coupling.", "Within 0.3 eV of their bottom, the conduction bands have minima at the zone-boundary point k = (0.5, 0, 0.5) (2 valleys), at the zone-boundary point k = (0, 0, 1) (one valley) and at a point near k = (0.43, 0, 0) (2 valleys, 0.15 eV higher). Here k is in the reciprocal axes of the conventional cell. Valleys with a barrier of under 15 meV between them count as one. Where two bands cross, the interpolation can make the crossing look like a valley.", "The sums count the calculated bands' states within 1.2 eV of the band edges, with BoltzTraP2's limit on the Fermi function's argument (fd._FD_XMAX) set to 60. For the second set, our script finds the mean squared velocity at each energy in bins of 0.005 meV, on up to eight randomly shifted k-meshes.", "BoltzTraP2 interpolated the bands from 384 k-points that symmetry leaves distinct, and misses further points near the edges by about 1 meV. The crystal's lattice planes lie up to 10.8 Å apart, so each k-point near a band edge was put on a line of 16 across the zone, at right angles to those planes. As a check, the sums were repeated with lines of half as many, and with a Fourier series that is smoother from one line to the next, each time with other random shifts. That changes the given tables of Seebeck coefficients and conductivities by 2% or less, with a coefficient's size taken as at least 86 μV/K and at most 500."]}, "run_times": {"this_property": ["r²SCAN single point, 2 runs (10 atoms): 11 s (36 k-points) and 14 s (200 k-points) on 4 vCPUs (AMD EPYC).", "r²SCAN single point with band energies, 2 runs (10 atoms, 36 k-points): 10 s (bands at 13 k-points) and 21 s (bands at 60 k-points) on 4 vCPUs (AMD EPYC).", "r²SCAN+SOC single point with band energies, 3 runs (10 atoms, 36 k-points): from 12 s (bands at 38 k-points) to 31 s (bands at 114 k-points) on 16 vCPUs, summing to 58 s.", "r²SCAN+SOC single point with band energies (10 atoms, 36 k-points, bands at 238 k-points): 4.0 min on 16 vCPUs (Intel Xeon).", "BoltzTraP2, band interpolation and Boltzmann transport, 3 runs (10 atoms, 16 bands): from 22 s (264 irreducible k-points) to 25 s (384 irreducible k-points) on 4 vCPUs (AMD EPYC), summing to 69 s.", "BoltzTraP2, band interpolation and search for valleys (10 atoms, 16 bands, 152 irreducible k-points): 3 s on 4 vCPUs (Intel Xeon).", "Together these used 87 vCPU-minutes."]}}